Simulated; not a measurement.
{"formula": "AlN", "space_group": "P6_3mc", "property": "self-trapping of a carrier as a small polaron", "of": {"carrier": "electron"}, "method": {"name": "r²SCAN supercell at one k-point, searched from several distortions in PBEsol, with the carrier's self-interaction avoided by taking its energy from an orbital of the distorted, neutral cell and its forces from a run with a twentieth of it", "program": "VASP 6.6.1, with our DFT code for the permittivities", "known_error": "In 34 cases in oxides and halides, of which only three were free holes, it agreed with measurement on whether a carrier traps itself."}, "notes": ["A starting distortion around a single atom was calculated for Al, and for no other element.", "The remaining notes are on the crystal's structure and ground state.", "The gap in r²SCAN is typically 20 to 30% too narrow, by our tests."], "caution": "The crystal's structure or ground state is in some doubt; see the notes after the results.", "structure": {"cell": {"a": 3.107, "c": 4.979}, "sites": [["Al", "2b", "1/3", "2/3", 0], ["N", "2b", "1/3", "2/3", 0.3816]], "relaxed_in": "r²SCAN", "starting_structure": "a measured one from the Crystallography Open Database"}, "values": {"trapping_energy_eV": 0.0}, "ground_state": {"method": "r²SCAN", "program": "our DFT code", "energy_above_hull_meV_per_atom": 0, "magnetic_order": "none"}, "notes_on_the_results": {"notes": ["The supercell has 64 atoms, and its images lie 9.6 Å apart. In that cell, at one mean-value k-point, away from Γ, VASP relaxed two starting distortions with PBEsol, in which none bound the electron, and then the likeliest of them with r²SCAN. In r²SCAN, at that k-point, the undistorted cell's lowest empty orbital is 74% on N and 26% on Al, counting only what lies within spheres about the atoms, which would miss much of it if it is s-like.", "No self-trapped electron was found. From the likeliest starting structure it spread too far to count as localised in both functionals, even when the forces that it exerts on the atoms were artificially increased. So the trapping energy is given as 0. A large polaron, wider than the cell, isn't ruled out.", "The remaining notes are on the crystal's structure and ground state.", "Only estimates put some other structures of this formula higher, so one may still be lower. They rest partly on a stored DFT result in our DFT code's r²SCAN, and partly on structures that a learned potential relaxed, and DFT didn't."]}, "run_times": {"this_property": ["Our DFT code, r²SCAN single point (4 atoms, 320 k-points): 4 s on 4 vCPUs (AMD EPYC).", "Our DFT code, r²SCAN DFPT Γ-point phonons, permittivity and Born charges with their ground state (4 atoms, 320 k-points, 320-point k-mesh for the density and further k-points of its own for the field's response): 8 s on 4 vCPUs (Intel Xeon)."]}}